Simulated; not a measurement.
{"formula": "Ba2ZnN2", "space_group": "I4/mmm", "property": "quasiparticle band gap", "method": {"name": "G₀W₀ from r²SCAN, without phonons or spin–orbit coupling, but for the values that name the coupling", "program": "dft", "known_error": "In our tests on 44 semiconductors without heavy atoms, none an oxide, G₀W₀ from r²SCAN missed the measured band gap by 0.15 eV on average, and was more often too wide."}, "notes": ["G₀W₀ from r²SCAN falls short by 0.4 eV in AgI, 0.5 in ZnO and, at worst, 1.35 in CdF₂.", "For the gap with spin–orbit coupling, each band edge is moved as the coupling moves it in r²SCAN.", "The DFT code gives the quasiparticle levels, and our own scripts extrapolate them in plane waves and k-points and interpolate them onto a denser mesh of k-points.", "Coordinates of k are in the reciprocal axes of the conventional cell."], "values": {"band_gap_eV": 1.42, "gap_type": "indirect", "valence_top_at": "Γ", "conduction_bottom_at": "zone-boundary point k = (0.5, 0.5, 0)", "least_direct_gap_eV": 1.52, "least_direct_gap_at": "zone-boundary point k = (0.5, 0.5, 0)", "numerical_error_eV": 0.07, "quasiparticle_weight_at_valence_top": 0.71, "quasiparticle_weight_at_conduction_bottom": 0.78, "gap_between_the_same_states_in_r²SCAN_eV": 0.72, "gap_between_the_same_states_with_bare_exchange_eV": 7.0, "band_gap_with_spin_orbit_eV": 1.36, "least_direct_gap_with_spin_orbit_eV": 1.51}, "structure": {"cell": {"a": 4.175, "c": 12.904}, "sites": [["Ba", "4e", 0, 0, 0.3444], ["Zn", "2a", 0, 0, 0], ["N", "4e", 0, 0, 0.1409]], "relaxed_in": "r²SCAN", "starting_structure": "a measured one from the Crystallography Open Database"}, "ground_state": {"method": "r²SCAN", "program": "dft", "energy_above_hull_meV_per_atom": 0, "band_gap_eV": 0.72, "magnetic_order": "none"}, "notes_on_the_results": {"notes": ["On 144 k-points, with the screening and the empty bands cut off at 100 eV, G₀W₀'s gap is an unconverged 1.10 eV. Extrapolating the mesh, from 72 and 144 points, changes that by +0.01 eV. Extrapolating the basis, by runs with harder PAW files and cutoffs of up to 260 eV on a coarser mesh, and by a remainder that is fitted to higher cutoffs in small cells, changes it by +0.31 eV. The numerical error is about ±0.07 eV, mostly from the basis."]}, "run_times": {"this_property": ["G₀W₀@r²SCAN quasiparticle energies with their ground state, 6 runs (5 atoms): from 11 s (16 k-points, 276 bands, 100 eV screening cutoff) to 53 s (16 k-points, 1,096 bands, 260 eV screening cutoff) on 4 vCPUs, summing to 2.7 min.", "r²SCAN single point with band energies, 2 runs (5 atoms, 243 k-points): 6 s (bands at 1 k-point) and 8 s (bands at 21 k-points) on 4 vCPUs (AMD EPYC).", "r²SCAN+SOC single point with band energies (5 atoms, 147 k-points, with a search for the band edges over many further k-points): 11 s on 16 vCPUs (AMD EPYC).", "Together these used 15 vCPU-minutes."]}}